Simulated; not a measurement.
{"formula": "PtN2S2", "space_group": "C2/m", "property": "Seebeck coefficient against doping and temperature", "of": {"carriers": "holes"}, "method": {"name": "Boltzmann equation at a constant relaxation time, on HSE06's bands with spin–orbit coupling, as our own script fitted them to its levels and r²SCAN's", "program": "The DFT code and BoltzTraP2 26.3.1", "known_error": "In our only tests with gaps over 1 eV in r²SCAN, on three oxides and TiCoSb, whose gaps reach 2.2 eV, it fell short of all 14 measured coefficients, typically by a third. Our checks add no k-points between the lines that a note describes, so a value can occasionally be off by several times what they show, above all where many bands cross near an edge, as in a supercell."}, "notes": ["Each mass is that of one parabolic band with as many holes and the same conductivity or Seebeck coefficient.", "While one sign of carrier conducts, the coefficient depends on how the relaxation time changes with energy, and not on its length. The second set of values has scattering in proportion to the density of states, which in doped crystals missed measurements by more, nearly always falling short, and sometimes had the wrong sign.", "Doping only moves the Fermi level in the static crystal's bands, which is crude at 10²¹ per cm³. Phonon drag and polarons are left out, and whether the crystal can be so doped or so heated isn't calculated.", "The remaining notes are on the crystal's structure and ground state.", "The gap in r²SCAN+rVV10 is typically 20 to 30% too narrow, by our tests."], "caution": "Some of these results are doubtful; see the notes after them.", "structure": {"cell": {"a": 6.117, "b": 3.528, "c": 9.237, "beta": 95.18}, "sites": [["Pt", "2a", 0, 0, 0], ["N", "4i", 0.0416, 0, 0.45], ["S", "4i", 0.3149, 0, 0.8651]], "relaxed_in": "r²SCAN+rVV10", "starting_structure": "a calculated one from the Alexandria database"}, "values": {"net_doping_per_cm3": [1e+18, 1e+19, 1e+20, 1e+21], "seebeck_coefficient_microvolt_per_K": {"300 K": [795, 597, 398, 198], "600 K": [852, 653, 455, 256], "900 K": [884, 685, 487, 288]}, "seebeck_coefficient_with_scattering_by_density_of_states_microvolt_per_K": {"300 K": [842, 644, 446, 250], "600 K": [880, 681, 482, 279], "900 K": [898, 700, 501, 299]}, "seebeck_coefficient_by_axis_microvolt_per_K": {"best conducting": {"300 K": [794, 596, 397, 198], "600 K": [851, 653, 454, 256], "900 K": [885, 687, 488, 289]}, "second": {"300 K": [797, 599, 400, 200], "600 K": [854, 656, 457, 258], "900 K": [883, 685, 486, 287]}, "third": {"300 K": [760, 561, 362, 158], "600 K": [791, 593, 394, 192], "900 K": [810, 611, 412, 211]}}, "conductivity_over_relaxation_time_1e18_per_ohm_m_s": {"300 K": [0.0075, 0.075, 0.75, 7.3], "600 K": [0.0078, 0.078, 0.78, 7.9], "900 K": [0.0085, 0.085, 0.85, 8.6]}, "conductivity_over_relaxation_time_by_axis_1e18_per_ohm_m_s": {"best conducting": {"300 K": [0.011, 0.11, 1.1, 11], "600 K": [0.012, 0.12, 1.2, 12], "900 K": [0.013, 0.13, 1.3, 13]}, "second": {"300 K": [0.011, 0.11, 1.1, 11], "600 K": [0.011, 0.11, 1.1, 12], "900 K": [0.013, 0.13, 1.3, 13]}, "third": {"300 K": [0.00051, 0.0051, 0.05, 0.45], "600 K": [0.00036, 0.0036, 0.035, 0.33], "900 K": [0.00028, 0.0028, 0.028, 0.26]}}, "fermi_level_below_the_valence_band_top_eV": {"300 K": [-0.19, -0.13, -0.07, 0.0], "600 K": [-0.41, -0.29, -0.17, -0.04], "900 K": [-0.64, -0.46, -0.28, -0.09]}, "conductivity_mass_in_electron_masses": {"300 K": [3.7, 3.7, 3.7, 3.8], "600 K": [3.6, 3.6, 3.6, 3.6], "900 K": [3.3, 3.3, 3.3, 3.3]}, "seebeck_mass_in_electron_masses": {"300 K": [10, 10, 10, 9.5], "600 K": [8.0, 8.0, 8.0, 7.7], "900 K": [6.8, 6.8, 6.8, 6.6]}, "highest_power_factor_over_relaxation_time_1e10_W_per_m_K2_s": {"300 K": 29, "600 K": 52, "900 K": 71}, "doping_at_that_power_factor_per_cm3": {"300 K": 1e+21, "600 K": 1e+21, "900 K": 1e+21}, "seebeck_coefficient_at_that_power_factor_microvolt_per_K": {"300 K": 198, "600 K": 256, "900 K": 288}, "gap_of_these_bands_eV": 2.66}, "ground_state": {"method": "r²SCAN+rVV10", "program": "dft", "energy_above_hull_meV_per_atom": 20, "magnetic_order": "none"}, "notes_on_the_results": {"notes": ["The bands are r²SCAN's, corrected by a fit to HSE06's own levels at 68 k-points. Near the edges the fit misses a point that is left out of it by about 4 meV, on average.", "The bands have a gap of 2.66 eV, against a gap of 1.96 eV in r²SCAN with spin–orbit coupling.", "Within 0.3 eV of their top, the valence bands have maxima at a point near k = (0.43, 0.15, −0.4) (4 valleys), at a point near k = (0.01, 0.14, 0) (one valley), at a point near k = (0.01, 0.29, −0.48) (2 valleys, 0.01 eV lower) and at a point near k = (0.36, 0.01, −0.33) (2 valleys, 0.14 eV lower). Here k is in the reciprocal axes of the conventional cell. Valleys with a barrier of under 15 meV between them count as one. Where two bands cross, the interpolation can make the crossing look like a valley.", "The sums count the calculated bands' states within 1.2 eV of the band edges, with BoltzTraP2's limit on the Fermi function's argument (fd._FD_XMAX) set to 60. For the second set, our script finds the mean squared velocity at each energy in bins of 0.005 meV, on up to eight randomly shifted k-meshes.", "BoltzTraP2 interpolated the bands from 2,486 k-points that symmetry leaves distinct, and misses further points near the edges by about 1 meV. The crystal's lattice planes lie up to 9.2 Å apart, so each k-point near a band edge was put on a line of 16 across the zone, at right angles to those planes. As a check, the sums were repeated with lines of half as many, and with a Fourier series that is smoother from one line to the next, each time with other random shifts. That changes the given tables of Seebeck coefficients and conductivities by 1% or less, with a coefficient's size taken as at least 86 μV/K and at most 500.", "The values without an axis are for grains of all orientations side by side. In so low a symmetry the axes are the conductivity's principal ones, which are found anew at each doping and temperature. It can conduct under 5% as well along the third as it does at best, so the coefficient there is of little use.", "The highest power factor is sought among the dopings of 10¹⁷ to 10²¹ per cm³ that give the coefficient the carriers' own sign, and leave the Fermi level within 0.5 eV of the gap. At 300, 600 and 900 K it is still rising at one of those limits."]}, "run_times": {"this_property": ["r²SCAN single point, 2 runs (5 atoms): 5 s (98 k-points) and 11 s (384 k-points) on 4 vCPUs (AMD EPYC).", "r²SCAN single point with band energies, 3 runs (5 atoms, 98 k-points): from 5 s (bands at 15 k-points) to 8 s (bands at 165 k-points) on 4 vCPUs (AMD EPYC), summing to 19 s.", "r²SCAN+SOC single point with band energies, 5 runs (5 atoms, 98 k-points): from 6 s (bands at 60 k-points) to 12 s (bands at 263 k-points) on 16 vCPUs (AMD EPYC), summing to 47 s.", "r²SCAN+SOC single point with band energies, 2 runs (5 atoms, 98 k-points): 19 s (bands at 38 k-points) and 22 s (bands at 20 k-points) on 4 vCPUs (Intel Xeon).", "Gaussian-process model of a hybrid's correction to the bands, 3 runs: 2 to 3 s each on 4 vCPUs (AMD EPYC), summing to 7 s.", "HSE06+SOC single point with band energies, 2 runs (5 atoms, 54 k-points, light settings): 22 s (bands at 20 k-points) and 27 s (bands at 28 k-points) on 16 vCPUs (AMD EPYC).", "r²SCAN+SOC single point with band energies, 8 runs (5 atoms, 98 k-points): from 9 s (bands at 231 k-points) to 12 s (bands at 230 k-points) on 16 vCPUs (Intel Xeon), summing to 86 s.", "BoltzTraP2, band interpolation and Boltzmann transport, 3 runs (5 atoms, 6 bands): from 26 s (1,258 irreducible k-points) to 69 s (2,486 irreducible k-points) on 4 vCPUs (AMD EPYC), summing to 2.6 min.", "BoltzTraP2, band interpolation and search for valleys (5 atoms, 6 bands, 645 irreducible k-points): 8 s on 4 vCPUs (AMD EPYC).", "Together these used 65 vCPU-minutes."]}}